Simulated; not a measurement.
{"formula": "Ru3IrGa4", "space_group": "Pmmm", "property": "relaxed structure and formation energy", "method": {"name": "r²SCAN", "program": "dft", "known_error": "On alloys and other crystals with few anions or none in our tests, it missed measured formation enthalpies by 0.05 eV per atom and volumes by 1.5% on average. Its competing phases and elements may have used any of our builds. Put on one zero, their energies agreed within 0.13 meV per atom in nine of ten, but about one magnetic run in fifty ended in another state."}, "notes": ["A learned potential took the relaxation's first steps, and DFT finished it. No distortion of lower symmetry was looked for, except any that an order of spins or orbitals brings, so the crystal may be unstable against one.", "The values with spin–orbit coupling rest on a further run, with no atom moved and the spins started along c. All the others leave it out.", "The hull is built from a list of measured and predicted phases of these elements, in the same method. Most of those were relaxed by a learned potential and then loosely by DFT, which in a few left the potential's cell as it was.", "In our tests the cohesive energies of 22 transition metals missed by 0.4 eV per atom on average, and a compound carries its elements' errors in proportion.", "The states at the Fermi level are averaged over about 0.1 eV.", "A label such as Ru1 counts that element's sites, in the structure's order.", "The formation energy is relative to hcp Ru, fcc Ir and α-Ga.", "Our list of phases has no other structure of this formula, so none was compared."], "caution": "Some of these results are doubtful; see the notes after them.", "values": {"formation_energy_eV_per_atom": -0.383, "energy_above_hull_meV_per_atom": 12, "cohesive_energy_eV_per_atom": 5.05, "band_gap_eV": 0.0, "states_at_fermi_level_per_eV_per_atom": 0.69, "unenhanced_sommerfeld_coefficient_mJ_per_K2_per_mol_of_atoms": 1.62, "density_g_per_cm3": 11.87, "volume_Å3_per_atom": 13.54, "magnetic_order": "ferromagnetic", "kind_of_order_is_decided_in_this_method": false, "formation_energy_with_spin_orbit_eV_per_atom": -0.376, "band_gap_with_spin_orbit_eV": 0.0, "dimensions_of_bonding": 3, "is_polar": false, "nearest_neighbours_Å": {"Ru–Ga": 2.58, "Ir–Ga": 2.6}, "neighbours": {"Ru1": "8 Ga (4 at 2.58 and 4 at 2.60 Å) and 6 Ru (2 at 3.00 and 4 at 3.02 Å)", "Ru2": "8 Ga (2 at 2.59, 4 at 2.60 and 2 at 2.61 Å), 2 Ir at 2.99 Å and 4 Ru (2 at 3.00 and 2 at 3.02 Å)", "Ir": "8 Ga (4 at 2.60 and 4 at 2.63 Å), 4 Ru at 2.99 Å and 2 Ir at 3.00 Å", "Ga1": "8 Ru (4 at 2.60 and 4 at 2.61 Å) and 6 Ga (4 at 2.98 and 2 at 3.00 Å)", "Ga2": "4 Ru at 2.59 Å, 4 Ir at 2.60 Å and 6 Ga (2 at 3.00 and 4 at 3.03 Å)", "Ga3": "6 Ru (2 at 2.58 and 4 at 2.60 Å), 2 Ir at 2.63 Å and 6 Ga (2 at 2.98, 2 at 3.00 and 2 at 3.03 Å)"}, "lowest_mixture_of_other_formulas": [{"formula": "RuIrGa2", "space_group": "Fm-3m", "share_of_atoms": 0.5, "formation_energy_eV_per_atom": -0.46, "structure_is_from": "the Materials Project"}, {"formula": "RuGa2", "space_group": "Fddd", "share_of_atoms": 0.375, "formation_energy_eV_per_atom": -0.439, "structure_is_from": "the Materials Project"}, {"formula": "Ru", "share_of_atoms": 0.125}], "energy_above_that_mixture_meV_per_atom": 12}, "structure": {"cell": {"a": 2.999, "b": 4.25, "c": 8.5}, "sites": [["Ru", "1a", 0, 0, 0], ["Ru", "2r", 0, 0.5, 0.2518], ["Ir", "1c", 0, 0, 0.5], ["Ga", "1f", 0.5, 0.5, 0], ["Ga", "1h", 0.5, 0.5, 0.5], ["Ga", "2s", 0.5, 0, 0.2463]], "relaxed_in": "r²SCAN", "before_relaxation": {"source": "a calculated one from the Alexandria database", "space_group": "Pmmm", "cell": {"a": 3.032, "b": 4.293, "c": 8.586}, "sites": [["Ru", "1a", 0, 0, 0], ["Ru", "2r", 0, 0.5, 0.2514], ["Ir", "1c", 0, 0, 0.5], ["Ga", "1f", 0.5, 0.5, 0], ["Ga", "1h", 0.5, 0.5, 0.5], ["Ga", "2s", 0.5, 0, 0.2469]]}}, "notes_on_the_results": {"notes": ["The magnetic order is undecided, since the lowest states are too close to rank with confidence. DFT often gives a metal weak moments that the real one lacks, so this one's may not be real.", "Its states at the Fermi level have no value with spin–orbit coupling, since the ground state and the further runs with it and without it don't all have the same net moment, which may or may not be the coupling's doing."]}, "run_times": {"relaxation_and_ground_state": ["The learned potential PET-MAD, first guess at the structure, which DFT may not use (8 atoms): 12 s on 4 vCPUs (AMD EPYC).", "r²SCAN single point, 9 runs (8 atoms): from 9 s (288 k-points, light settings) to 31 s (288 k-points, spin-polarised, light settings) on 4 vCPUs (AMD EPYC), summing to 2.4 min.", "r²SCAN single point, 6 runs (spin-polarised): from 9 s (16 atoms, 144 k-points, light settings) to 20 s (8 atoms, 768 k-points) on 16 vCPUs (AMD EPYC), summing to 80 s.", "r²SCAN relaxation, 4 runs (8 atoms, 4 steps): from 7 s (324 k-points) to 22 s (768 k-points, spin-polarised) on 16 vCPUs (AMD EPYC), summing to 60 s.", "r²SCAN single point with band energies (8 atoms, 768 k-points, bands at 342 k-points, spin-polarised): 20 s on 16 vCPUs (AMD EPYC).", "r²SCAN single point with density of states, 2 runs (8 atoms, 216 k-points, 1,728-point k-mesh for the density of states, spin-polarised): 14 to 16 s each on 16 vCPUs (AMD EPYC).", "r²SCAN+SOC single point with density of states (8 atoms, 216 k-points, 1,728-point k-mesh for the density of states): 43 s on 16 vCPUs (AMD EPYC).", "Together these used 72 vCPU-minutes."]}}